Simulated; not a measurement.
{"formula": "CuMn2V3(PO4)6", "space_group": "P1", "property": "electric field gradients and quadrupole couplings", "method": {"name": "r²SCAN+U (U = 1.7 eV on Mn and 1 eV on V)", "program": "dft", "known_error": "In our tests on 74 crystals, none a known magnet or with a U, 83 quadrupole couplings lay typically 10% from the measured ones, but small ones can be far off, and in four salts with nearly degenerate d orbitals Fe's Mössbauer splittings were mostly 1.6 to 3 times too large."}, "notes": ["The gradients are for atoms at rest. Vzz is the tensor's principal value of largest size. A coupling is the size of eQVzz/h, for the isotope's tabulated quadrupole moment Q (Stone, IAEA, INDC(NDS)-0833, 2021). A site's number counts its element's sites in the structure's order.", "The gradients are those of the magnetic state, whose order, uneven filling of the orbitals or slight distortion can give a site a gradient or an asymmetry that the structure's symmetry forbids. Where it makes a site's atoms differ, the largest is given. An NQR line leaves out the hyperfine field of that order, which would split it.", "The remaining notes are on the crystal's structure and ground state.", "r²SCAN binds monovalent Cu in oxides too weakly against divalent Cu and the metal, by about 0.1 eV for each Cu atom in our test against measurement. So it makes Cu₂O unstable against CuO and Cu, though the real one is stable.", "r²SCAN+U can choose the wrong magnetic order, or give one to a crystal that really has none.", "With a U, an order of the d orbitals can distort a crystal far more than it really does."], "caution": "Some of these results are doubtful; see the notes after them.", "structure": {"cell": {"a": 8.428, "b": 8.435, "c": 8.491, "alpha": 90.81, "beta": 119.24, "gamma": 119.08}, "sites": [["Cu", "1a", 0, 0, 0], ["Mn", "1a", 0.289, 0.8671, 0.1457], ["Mn", "1a", 0.2895, 0.3618, 0.6496], ["V", "1a", 0.0027, 0.5053, 0.5082], ["V", "1a", 0.5822, 0.7205, 0.2928], ["V", "1a", 0.5859, 0.2158, 0.7967], ["P", "1a", 0.0839, 0.9062, 0.6897], ["P", "1a", 0.0948, 0.4042, 0.9081], ["P", "1a", 0.4992, 0.8127, 0.6058], ["P", "1a", 0.5119, 0.3246, 0.4086], ["P", "1a", 0.7932, 0.607, 0.1103], ["P", "1a", 0.7976, 0.1098, 0.1918], ["O", "1a", 0.1026, 0.9079, 0.8778], ["O", "1a", 0.1138, 0.7512, 0.6429], ["O", "1a", 0.1264, 0.2491, 0.9579], ["O", "1a", 0.1265, 0.4389, 0.7426], ["O", "1a", 0.2687, 0.1019, 0.7113], ["O", "1a", 0.2691, 0.6003, 0.0736], ["O", "1a", 0.2949, 0.6181, 0.5622], ["O", "1a", 0.3596, 0.1368, 0.2491], ["O", "1a", 0.4743, 0.3056, 0.5705], ["O", "1a", 0.4803, 0.8117, 0.4147], ["O", "1a", 0.4871, 0.9847, 0.6527], ["O", "1a", 0.4915, 0.4884, 0.3486], ["O", "1a", 0.6138, 0.9418, 0.2025], ["O", "1a", 0.617, 0.4432, 0.9148], ["O", "1a", 0.6641, 0.6698, 0.1423], ["O", "1a", 0.6707, 0.1686, 0.0297], ["O", "1a", 0.6952, 0.8245, 0.7617], ["O", "1a", 0.7489, 0.3822, 0.4952], ["O", "1a", 0.8655, 0.8699, 0.525], ["O", "1a", 0.8689, 0.3614, 0.8495], ["O", "1a", 0.8849, 0.528, 0.2667], ["O", "1a", 0.9335, 0.0613, 0.1654], ["O", "1a", 0.9569, 0.2703, 0.3892], ["O", "1a", 0.9829, 0.7674, 0.1108]], "relaxed_in": "r²SCAN+U (U = 1.7 eV on Mn and 1 eV on V)", "starting_structure": "a calculated one from the Materials Project"}, "values": {"sites": {"Cu": {"Vzz_1e21_V_per_m2": 25.8, "asymmetry": 0.41, "Vzz_axis": "towards a neighbouring O", "isotope": "63Cu", "quadrupole_coupling_size_MHz": 137, "highest_NQR_line_MHz": 70.5}, "Mn1": {"Vzz_1e21_V_per_m2": -3.22, "asymmetry": 0.81, "isotope": "55Mn", "quadrupole_coupling_size_MHz": 25.7, "highest_NQR_line_MHz": 7.03}, "Mn2": {"Vzz_1e21_V_per_m2": -4.5, "asymmetry": 0.39, "isotope": "55Mn", "quadrupole_coupling_size_MHz": 35.9, "highest_NQR_line_MHz": 10.5}, "V1": {"Vzz_1e21_V_per_m2": -9.05, "asymmetry": 0.55, "isotope": "51V", "quadrupole_coupling_size_MHz": 11.4, "highest_NQR_line_MHz": 2.36}, "V2": {"Vzz_1e21_V_per_m2": -10.2, "asymmetry": 0.28, "isotope": "51V", "quadrupole_coupling_size_MHz": 12.8, "highest_NQR_line_MHz": 2.72}, "V3": {"Vzz_1e21_V_per_m2": -9.33, "asymmetry": 0.67, "isotope": "51V", "quadrupole_coupling_size_MHz": 11.7, "highest_NQR_line_MHz": 2.39}, "P1": {"Vzz_1e21_V_per_m2": -1.54, "asymmetry": 0.9}, "P2": {"Vzz_1e21_V_per_m2": -3.34, "asymmetry": 0.09}, "P3": {"Vzz_1e21_V_per_m2": -3.8, "asymmetry": 0.37}, "P4": {"Vzz_1e21_V_per_m2": -2.99, "asymmetry": 0.63}, "P5": {"Vzz_1e21_V_per_m2": -2.45, "asymmetry": 0.68}, "P6": {"Vzz_1e21_V_per_m2": -2.47, "asymmetry": 0.17}, "O1": {"Vzz_1e21_V_per_m2": 9.66, "asymmetry": 0.7, "isotope": "17O", "quadrupole_coupling_size_MHz": 5.98, "highest_NQR_line_MHz": 1.66}, "O2": {"Vzz_1e21_V_per_m2": 10.0, "asymmetry": 0.11, "isotope": "17O", "quadrupole_coupling_size_MHz": 6.19, "highest_NQR_line_MHz": 1.85}, "O3": {"Vzz_1e21_V_per_m2": 9.11, "asymmetry": 0.26, "isotope": "17O", "quadrupole_coupling_size_MHz": 5.64, "highest_NQR_line_MHz": 1.67}, "O4": {"Vzz_1e21_V_per_m2": 9.44, "asymmetry": 0.57, "isotope": "17O", "quadrupole_coupling_size_MHz": 5.85, "highest_NQR_line_MHz": 1.66}, "O5": {"Vzz_1e21_V_per_m2": 9.31, "asymmetry": 0.7, "isotope": "17O", "quadrupole_coupling_size_MHz": 5.76, "highest_NQR_line_MHz": 1.6}, "O6": {"Vzz_1e21_V_per_m2": 9.07, "asymmetry": 0.64, "isotope": "17O", "quadrupole_coupling_size_MHz": 5.61, "highest_NQR_line_MHz": 1.58}, "O7": {"Vzz_1e21_V_per_m2": 9.31, "asymmetry": 0.48, "isotope": "17O", "quadrupole_coupling_size_MHz": 5.76, "highest_NQR_line_MHz": 1.66}, "O8": {"Vzz_1e21_V_per_m2": 9.36, "asymmetry": 0.29, "isotope": "17O", "quadrupole_coupling_size_MHz": 5.8, "highest_NQR_line_MHz": 1.71}, "O9": {"Vzz_1e21_V_per_m2": 9.0, "asymmetry": 0.72, "isotope": "17O", "quadrupole_coupling_size_MHz": 5.57, "highest_NQR_line_MHz": 1.54}, "O10": {"Vzz_1e21_V_per_m2": 8.99, "asymmetry": 0.59, "isotope": "17O", "quadrupole_coupling_size_MHz": 5.57, "highest_NQR_line_MHz": 1.57}, "O11": {"Vzz_1e21_V_per_m2": 9.98, "asymmetry": 0.18, "isotope": "17O", "quadrupole_coupling_size_MHz": 6.18, "highest_NQR_line_MHz": 1.84}, "O12": {"Vzz_1e21_V_per_m2": 10.3, "asymmetry": 0.22, "isotope": "17O", "quadrupole_coupling_size_MHz": 6.36, "highest_NQR_line_MHz": 1.89}, "O13": {"Vzz_1e21_V_per_m2": 9.19, "asymmetry": 0.59, "isotope": "17O", "quadrupole_coupling_size_MHz": 5.69, "highest_NQR_line_MHz": 1.61}, "O14": {"Vzz_1e21_V_per_m2": 9.24, "asymmetry": 0.65, "isotope": "17O", "quadrupole_coupling_size_MHz": 5.72, "highest_NQR_line_MHz": 1.6}, "O15": {"Vzz_1e21_V_per_m2": 9.87, "asymmetry": 0.2, "isotope": "17O", "quadrupole_coupling_size_MHz": 6.11, "highest_NQR_line_MHz": 1.82}, "O16": {"Vzz_1e21_V_per_m2": 10.3, "asymmetry": 0.24, "isotope": "17O", "quadrupole_coupling_size_MHz": 6.36, "highest_NQR_line_MHz": 1.89}, "O17": {"Vzz_1e21_V_per_m2": 8.57, "asymmetry": 0.23, "isotope": "17O", "quadrupole_coupling_size_MHz": 5.31, "highest_NQR_line_MHz": 1.58}, "O18": {"Vzz_1e21_V_per_m2": 9.37, "asymmetry": 0.17, "isotope": "17O", "quadrupole_coupling_size_MHz": 5.8, "highest_NQR_line_MHz": 1.73}, "O19": {"Vzz_1e21_V_per_m2": 10.4, "asymmetry": 0.16, "isotope": "17O", "quadrupole_coupling_size_MHz": 6.42, "highest_NQR_line_MHz": 1.92}, "O20": {"Vzz_1e21_V_per_m2": 10.5, "asymmetry": 0.3, "isotope": "17O", "quadrupole_coupling_size_MHz": 6.48, "highest_NQR_line_MHz": 1.91}, "O21": {"Vzz_1e21_V_per_m2": 9.95, "asymmetry": 0.21, "isotope": "17O", "quadrupole_coupling_size_MHz": 6.16, "highest_NQR_line_MHz": 1.83}, "O22": {"Vzz_1e21_V_per_m2": 10.3, "asymmetry": 0.25, "isotope": "17O", "quadrupole_coupling_size_MHz": 6.38, "highest_NQR_line_MHz": 1.89}, "O23": {"Vzz_1e21_V_per_m2": 9.47, "asymmetry": 0.54, "isotope": "17O", "quadrupole_coupling_size_MHz": 5.86, "highest_NQR_line_MHz": 1.67}, "O24": {"Vzz_1e21_V_per_m2": 9.3, "asymmetry": 0.46, "isotope": "17O", "quadrupole_coupling_size_MHz": 5.76, "highest_NQR_line_MHz": 1.66}}}, "ground_state": {"method": "r²SCAN+U", "program": "dft", "energy_above_hull_meV_per_atom": 31, "magnetic_order": "antiferromagnetic", "kind_of_order_is_decided_in_this_method": false}, "notes_on_the_results": {"notes": ["By Löwdin's projections, Cu's d orbitals hold 9.18 electrons, and dxy + dx²−y² − (dxz + dyz)/2 − dz² is +0.69, with z along the axis of Vzz. These counts move charge from anions to cations, so they compare only between sites with like neighbours, and to about 0.03 electron. A positive imbalance makes Vzz more positive, but uneven p orbitals, which aren't counted, often outweigh it.", "Where the asymmetry is near 1, Vzz's sign and axis say little.", "The remaining notes are on the crystal's structure and ground state.", "The crystal's relaxation began in space group R3 with 36 atoms in the primitive cell, and didn't keep that symmetry.", "The magnetic order is undecided, since the lowest states are too close to rank with confidence.", "The gap depends on the order: in r²SCAN+U and on the same k-points, another state, with a net moment of 12.0 μB per formula unit, has a gap that is 0.12 eV narrower.", "The electrons with a U may settle in several states, and this is the lowest that a search found in this cell.", "The crystal has moments on Cu, which has no U, and in our tests on such compounds the gap in r²SCAN+U was typically a third of HSE06's."]}, "run_times": {"this_property": ["r²SCAN+U single point with electric field gradients (72 atoms, 64 k-points, spin-polarised): 9.6 min on 16 vCPUs (AMD EPYC).", "r²SCAN+U single point (72 atoms, 64 k-points, spin-polarised): 15 min on 16 vCPUs (AMD EPYC).", "Together these used 6.6 vCPU-hours."]}}